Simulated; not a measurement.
{"formula": "KTlTiF6", "space_group": "P312", "property": "refractive index and optical absorption", "method": {"name": "r²SCAN by independent particles, moved to HSE06's gap, without excitons, local fields, phonons or spin–orbit coupling", "program": "dft", "known_error": "In our tests on 54 crystals with direct gaps over 1.2 eV, it missed the refractive index measured below the gap by 3% on average, while Abbe numbers were about a quarter too high, and absorption near the edge was often only half the measured."}, "notes": ["If p, d or f levels of Tl form a band edge, spin–orbit coupling mixes them, which can brighten a weak or forbidden transition, though not one that parity forbids.", "The onsets share the error of HSE06's gap. We have no test on such crystals, and in our tests on other compounds of early transition metals HSE06 was usually wider than the measured gap, mostly an edge of absorption, by 0.4 to 1.0 eV.", "In our tests on five halides of Tl or Pb, HSE06's gap with the coupling was 0.4 to 1.0 eV narrower than the measured one.", "The remaining notes are on the crystal's structure and ground state.", "The gap of a halide in r²SCAN is typically 25 to 35% too narrow, by our tests."], "values": {"refractive_index_at_long_wavelengths": 1.56, "electronic_permittivity": 2.44, "refractive_index_at_589_nm": 1.58, "refractive_index_at_589_nm_by_polarisation": {"across c": 1.59, "along c": 1.58}, "birefringence_at_long_wavelengths": 0.011, "birefringence_at_589_nm": 0.011, "abbe_number": 37, "onset_of_direct_absorption_at_1_per_μm_eV": 5.41, "onset_above_band_gap_eV": 0.14, "onset_of_direct_absorption_at_10_per_μm_eV": 5.6, "direct_absorption_at_589_nm_per_μm": 0, "efficiency_of_an_ideal_solar_cell_0.5_μm_thick_by_direct_absorption_percent": 0.0}, "structure": {"cell": {"a": 6.212, "c": 5.147}, "sites": [["K", "1a", 0, 0, 0], ["Tl", "1d", "1/3", "2/3", 0.5], ["Ti", "1e", "2/3", "1/3", 0], ["F", "6l", 0.4173, 0.0842, 0.7936]], "relaxed_in": "r²SCAN", "starting_structure": "a calculated one from the Alexandria database"}, "ground_state": {"method": "r²SCAN", "program": "dft", "energy_above_hull_meV_per_atom": 50, "magnetic_order": "none"}, "notes_on_the_results": {"notes": ["Every transition is moved up by 1.07 eV, which makes the least direct gap 5.36 eV, as in HSE06. The band gap in HSE06 is 5.28 eV, and without phonons nothing is absorbed between the two.", "The transition across r²SCAN's least direct gap, at A, is weak: its Kane energy 2|p|²/m is 0.17 eV, as a mean over polarisations (0.25 across c and 0.01 along c). That is summed over the 3 transitions within about 0.03 eV of the lowest. The first transition at that point whose mean Kane energy is 1 eV or more lies 1.59 eV higher.", "The polarisations' onsets lie close together: their spread, from where one reaches 1 per μm to where all do, is 0.05 eV.", "Up to 12 eV, the mean ε₂, smoothed by 0.1 eV, has peaks of 1.3 at 5.7 eV, 5.4 at 7.3 eV, 2.7 at 9.2 eV and 2.1 at 10.1 eV."]}, "run_times": {"this_property": ["HSE06 single point with band energies (9 atoms, 36 k-points, bands at 4 k-points): 16 s on 16 vCPUs (Intel Xeon).", "r²SCAN single point with independent-particle optics (9 atoms, 150 k-points, 78 bands, k·p interpolation between the k-points): 48 s on 4 vCPUs (Intel Xeon).", "r²SCAN single point with independent-particle optics (9 atoms, 150 k-points, 1 k-point for the optics, 24 empty bands): 20 s on 4 vCPUs (Intel Xeon).", "Together these used 8.8 vCPU-minutes."]}}